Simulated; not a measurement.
{"formula": "KInCl2F2", "space_group": "P4/mmm", "property": "refractive index and optical absorption", "method": {"name": "r²SCAN by independent particles, moved to HSE06's gap, without excitons, local fields, phonons or spin–orbit coupling", "program": "dft", "known_error": "In our tests on 54 crystals with direct gaps over 1.2 eV, it missed the refractive index measured below the gap by 3% on average, while Abbe numbers were about a quarter too high, and absorption near the edge was often only half the measured."}, "notes": ["The onsets rest on HSE06's gap, which is too narrow in such halides, and leave out excitons, which lower a real edge and so take back part of that error. In our tests on five, that gap lay from 1.5 eV under the measured edge of absorption to 0.3 above it.", "The remaining notes are on the crystal's structure and ground state.", "The gap of a halide in r²SCAN is typically 25 to 35% too narrow, by our tests."], "structure": {"cell": {"a": 4.166, "c": 8.194}, "sites": [["K", "1a", 0, 0, 0], ["In", "1d", 0.5, 0.5, 0.5], ["Cl", "2h", 0.5, 0.5, 0.1977], ["F", "2e", 0, 0.5, 0.5]], "relaxed_in": "r²SCAN", "starting_structure": "a calculated one, made by putting other elements into a structure from the Materials Project or the Crystallography Open Database and relaxing it with the learned potential PET-OMat"}, "values": {"refractive_index_at_long_wavelengths": 1.57, "electronic_permittivity": 2.46, "refractive_index_at_589_nm": 1.59, "refractive_index_at_589_nm_by_polarisation": {"across c": 1.55, "along c": 1.66}, "birefringence_at_long_wavelengths": 0.106, "birefringence_at_589_nm": 0.117, "abbe_number": 45, "onset_of_direct_absorption_at_1_per_μm_eV": 5.37, "onset_above_band_gap_eV": 0.6, "onset_of_direct_absorption_at_10_per_μm_eV": 6.03, "direct_absorption_at_589_nm_per_μm": 0, "efficiency_of_an_ideal_solar_cell_0.5_μm_thick_by_direct_absorption_percent": 0.0}, "ground_state": {"method": "r²SCAN", "program": "dft", "energy_above_hull_meV_per_atom": 18, "magnetic_order": "none"}, "notes_on_the_results": {"notes": ["Every transition is moved up by 0.84 eV, which makes the least direct gap 5.04 eV, as in HSE06. The band gap in HSE06 is 4.77 eV, and without phonons nothing is absorbed between the two.", "The transition across r²SCAN's least direct gap, at Γ, is forbidden or nearly so: its Kane energy 2|p|²/m is under 0.01 eV. The first transition at that point whose mean Kane energy is 1 eV or more lies 0.38 eV higher.", "Direct absorption that is under 1 per μm, but can still matter in a thick piece, begins at the least direct gap of 5.04 eV.", "The polarisations' onsets lie close together: their spread, from where one reaches 1 per μm to where all do, is 0.07 eV.", "Up to 12 eV, the mean ε₂, smoothed by 0.1 eV, has peaks of 1.3 at 7.7 eV and 4.0 at 10.2 eV."]}, "run_times": {"this_property": ["HSE06 single point with band energies (6 atoms, 75 k-points, bands at 4 k-points): 9 s on 16 vCPUs (Intel Xeon).", "r²SCAN single point with independent-particle optics (6 atoms, 128 k-points, 52 bands, k·p interpolation between the k-points): 25 s on 4 vCPUs (Intel Xeon).", "r²SCAN single point with independent-particle optics (6 atoms, 128 k-points, 1 k-point for the optics, 14 empty bands): 7 s on 4 vCPUs (Intel Xeon).", "Together these used 4.5 vCPU-minutes."]}}